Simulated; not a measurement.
{"defect": "interstitial O", "place": "1.4 Å into the 4H-SiC from interface 1, 4H-SiC(11-20) under SiO₂", "stack": "SiO₂ on 4H-SiC(11-20)", "series": ["interstitial O in a stack of SiO₂ on 4H-SiC(11-20), by its depth at interface 1, 4H-SiC(11-20) under SiO₂"], "model": "The clean cell has 247 atoms and is 10.7 × 10.1 Å in the plane. It repeats 15 Å of 4H-SiC and 11 Å of amorphous SiO₂, with no vacuum. In the plane the 4H-SiC has r²SCAN's lattice constant (a = 3.078 Å). The film is one small, fully bonded network of about 2.2 g/cm³, which stands in for the glass. Interface 1 has seven Si–O, four C–Si and three C–O bonds to the film. Interface 2 has seven Si–O, five C–Si and two C–O bonds to the film. The cell is one of 48 networks that were annealed by switching bonds under a model of springs, with four H atoms on chosen sorts of site. The learned potential PET-MAD relaxed the lowest, and r²SCAN chose among eight for a low energy, a clean gap, a small field in the channel and a usual density. The cell was aged until 47 anneals and pushes with PET-MAD proposed nothing that r²SCAN put 0.01 eV lower. r²SCAN then relaxed its atoms and its period. A real interface has many local structures, and this is only one.", "method": "Plane-wave PAW DFT in our DFT code, with waves that fade out about a cutoff of 510 eV and end at 561, the one k-point (¼, ¼, ¼) and 0.01 eV of Gaussian smearing. The meta-GGA r²SCAN and the screened hybrid HSE06 each relaxed all the atoms, at a fixed lattice. The learned potential PET-MAD, which knows no charge, relaxed 72 starts near this site and proposed 25 forms. Rough neutral single points, and then the relaxed states' orbitals, suggested which charges could be stable with the Fermi level between about -1.6 and 4.7 eV on HSE06's scale below. No charge past ±4 was tried, nor past ±2 in a cell that differs from the clean one only by an O atom or an added H. r²SCAN relaxed the likeliest forms, and some that were built by rule, with the charge +2, +1, 0, −1 or −2. In each charge that it held, it also relaxed any new form among the lowest two that another learned potential found from those forms and 32 or more distortions. That search had two rounds, whose starts and forms are counted together, repeats included. The second had more and other distortions, and handed up to twice as many forms to r²SCAN. HSE06 relaxed the lowest of them and further starts, with the charge +2, +1, 0, −1 or −2. Each charge's lowest state was then solved again, in every functional, with a free spin and a search for lower electronic states. A charge counts only if it stays at the defect. Its periodic images are removed by this study's own solution of Komsa and Pasquarello's model, with a Gaussian charge and a fitted dipole between layers of calculated permittivity, lined up at the far atoms. As a check, HSE06 relaxed each state again in a cell of twice the area, without that search. A layer's band edges are calculated apart, in the same functional on a k-mesh, and lined up by the potential at its inner atoms. They are the bulk material's, and lack a thin layer's confinement, though a monolayer's are those of the lone sheet. A crystal's have r²SCAN's shift from spin–orbit coupling, which nothing else has, and a glass's lie in the tails of its bands. No energy has vibrations or temperature.", "known_errors": "Against 10 measured levels of dangling bonds at Si and SiC under SiO₂, HSE06 was 0.58 eV off on average (28% of the gap). That failed our check, as it did no better between like cases than predicting no change. On Si its +1/0 levels were on average 0.31 eV too low (28%), and its 0/−1 levels 0.13 eV too high (12%). On SiC those of a C adatom over a second-layer C, which may not be the measured centre, were 2.01 eV too high (62%). On the hollow site, which was tried afterwards, its +1/0 level was 0.43 eV too low (13%), and its 0/−1 level 0.92 eV too high (28%). Against 46 measured levels of main-group defects in bulk crystals, placed in the middle of such stacks' channels, HSE06 gave a value for 43, and was 0.13 eV off on average (7% of the gap). That missed our marks, but beat predicting no change between like cases. Against 24 measured levels of transition metals placed likewise, HSE06 was 0.18 eV off on average (13% of the gap). That passed our check. Against 9 measured levels in insulators, which are less surely assigned, HSE06 gave a value for 7, and was 0.54 eV off on average (8% of the insulator's calculated gap), mostly too low. That missed our marks, but beat predicting no change between like cases. Against 36 measured valence offsets at insulators, HSE06 was 0.73 eV off on average (36% of their size), mostly too low. That missed our marks, but beat predicting no change between like cases. HSE06's isotropic hyperfine couplings were a median of 22% from 9 measured ones. That missed our marks, but beat predicting no change between like cases. A 4×4 k-mesh moved r²SCAN's formation energies of seven defects by up to 0.03 eV (about 1%) in a stack on Si that is 12 Å wide, and a Si vacancy's by 0.18 eV (about 5%) in one of 11 Å. The search for forms had one round unless the method says two, and it can miss a lower one, above all in a glass. After one round, a harder search put some charge over 0.1 eV lower in r²SCAN in 18 of 70 random defects, by 0.55 eV on average (19% of those formation energies) and up to 1.3. After two, a third round did so in 8 of 50 others, by 0.47 eV on average (23% of those formation energies) and up to 1.0. A state with fewer than two unpaired electrons had our DFT code's light search for lower electronic states, and its standard one lowered none of 180 such states. In 139 defects, VASP's r²SCAN levels on the same structures differed by 0.02 eV on average (0.8% of the first layer's HSE06 gap).", "notes": ["In HSE06 these atoms have left their sites in the clean stack, by up to 1.5 Å: in charge +2, +1, 0, −1 and −2, C150. The energies and levels of such a charge include that rearrangement.", "In HSE06's charge +2 and +1 the defect's rebonding has left C156 short of a bond, about 3 Å away and 0.8 Å into the 4H-SiC from interface 1, 4H-SiC(11-20) under SiO₂. In charge +1 an unpaired electron is centred there. A carrier on such an atom counts as staying at the defect, but the place given and the model of the images don't follow it there. ", "In HSE06's charge +2, +1, 0, −1 and −2 one of the stack's own H atoms has left its bond (Si149–H162), which makes another defect. Its energy and levels include that reaction.", "In HSE06's charge +2 and +1 the added atom has pushed one of the stack's own over 2 Å away. The place given is the added atom's, and the trap may lie several Å from it.", "At a level outside the gap of 4H-SiC, one of the two charges would in time give its carrier to those bands. It stays at the defect here, since this thin cell's gap is wider or its own atoms hold it."], "conventions": "Edges, levels and orbitals count from each functional's own valence edge of 4H-SiC, where that layer comes nearest to the defect. A formation energy has the Fermi level there, and exchanges atoms with O₂ molecules. Atoms keep their numbers in the clean stack. The near atoms' places count from the defect's centre, with z across the layers. Each is at its periodic image nearest that, so a bond may cross the cell's edge. An IAO charge is an atom's charge in our DFT code's intrinsic atomic orbitals. A distortion includes any shift of whole layers against each other, which so small a cell can exaggerate.", "band_edges_eV": {"HSE06": {"4H-SiC": {"valence": 0.0, "conduction": 3.13}, "amorphous SiO₂": {"valence": -2.4, "conduction": 5.07}}, "HISS": {"4H-SiC": {"valence": 0.0, "conduction": 3.67}, "amorphous SiO₂": {"valence": -2.73, "conduction": 5.82}}, "TASK": {"4H-SiC": {"valence": 0.0, "conduction": 2.96}, "amorphous SiO₂": {"valence": -2.22, "conduction": 6.27}}, "r²SCAN": {"4H-SiC": {"valence": 0.0, "conduction": 2.6}, "amorphous SiO₂": {"valence": -2.0, "conduction": 4.37}}, "G₀W₀ from HSE06, in the bulk crystal, on HSE06's scale, with no like correction to the defect's levels": {"known_error": "G₀W₀'s edges aren't shown to be better than the hybrids'. It has no vertex terms or vibrations, its gap of Si is 1.41 eV, or 26% over the 1.12 measured at room temperature, and a start from r²SCAN made seven crystals' gaps 6 to 15% narrower.", "4H-SiC": {"valence": -0.68, "conduction": 3.01}}}, "lowest held charges as the Fermi level rises through the gap of 4H-SiC": {"HSE06": ["+1", "0"], "HISS": ["+2", "+1", "0"], "TASK": ["+1", "0"], "r²SCAN": ["+1", "0"]}, "charge_transition_levels": [{"charges": "+2/+1", "eV": {"HSE06": -0.06, "HISS": 0.09, "TASK": -0.4, "r²SCAN": -0.33}, "against 4H-SiC": {"under the valence edge": ["HSE06", "TASK", "r²SCAN"], "in the gap": ["HISS"]}, "in_HSE06": {"both_charges_can_be_the_lowest": true, "mass_weighted_distortion_angstrom_root_u": 1.5, "from the edges of 4H-SiC, eV": {"over_valence": -0.06, "under_conduction": 3.2}, "from the edges of amorphous SiO₂, eV": {"over_valence": 2.34, "under_conduction": 5.13}, "eV in a cell of twice the area": 0.13}}, {"charges": "+1/0", "eV": {"HSE06": 0.94, "HISS": 1.33, "TASK": 0.58, "r²SCAN": 0.64}, "against 4H-SiC": {"in the gap": ["HSE06", "HISS", "TASK", "r²SCAN"]}, "in_HSE06": {"both_charges_can_be_the_lowest": true, "mass_weighted_distortion_angstrom_root_u": 9.8, "note": "The two charges differ in their bonds, so the distortion and any relaxation energy include that rebonding, which may have a barrier.", "from the edges of 4H-SiC, eV": {"over_valence": 0.94, "under_conduction": 2.19}, "from the edges of amorphous SiO₂, eV": {"over_valence": 3.34, "under_conduction": 4.13}, "eV in a cell of twice the area": 0.84}}, {"charges": "0/−1", "eV": {"HSE06": 3.74, "HISS": 4.15, "TASK": 3.52, "r²SCAN": 3.2}, "against 4H-SiC": {"over the conduction edge": ["HSE06", "HISS", "TASK", "r²SCAN"]}, "in_HSE06": {"both_charges_can_be_the_lowest": false, "mass_weighted_distortion_angstrom_root_u": 5.4, "note": "The two charges differ in their bonds, so the distortion and any relaxation energy include that rebonding, which may have a barrier.", "from the edges of 4H-SiC, eV": {"over_valence": 3.74, "under_conduction": -0.6}, "from the edges of amorphous SiO₂, eV": {"over_valence": 6.14, "under_conduction": 1.33}, "at the fixed atoms of charge −1": {"vertical_level_eV": 1.84, "relaxation_energy_eV": 1.9}, "eV in a cell of twice the area": 3.72}}, {"charges": "0/−2", "eV": {"HSE06": 3.5, "HISS": 3.97, "TASK": 3.31, "r²SCAN": 3.08}, "against 4H-SiC": {"over the conduction edge": ["HSE06", "HISS", "TASK", "r²SCAN"]}, "in_HSE06": {"both_charges_can_be_the_lowest": true, "mass_weighted_distortion_angstrom_root_u": 6.5, "note": "The two charges differ in their bonds, so the distortion and any relaxation energy include that rebonding, which may have a barrier.", "from the edges of 4H-SiC, eV": {"over_valence": 3.5, "under_conduction": -0.36}, "from the edges of amorphous SiO₂, eV": {"over_valence": 5.9, "under_conduction": 1.57}, "eV in a cell of twice the area": 3.45}}, {"charges": "−1/−2", "eV": {"HSE06": 3.25, "HISS": 3.78, "TASK": 3.09, "r²SCAN": 2.96}, "against 4H-SiC": {"over the conduction edge": ["HSE06", "HISS", "TASK", "r²SCAN"]}, "in_HSE06": {"both_charges_can_be_the_lowest": false, "mass_weighted_distortion_angstrom_root_u": 6.2, "note": "The two charges differ in their bonds, so the distortion and any relaxation energy include that rebonding, which may have a barrier.", "from the edges of 4H-SiC, eV": {"over_valence": 3.25, "under_conduction": -0.12}, "from the edges of amorphous SiO₂, eV": {"over_valence": 5.65, "under_conduction": 1.82}, "at the fixed atoms of charge −2": {"vertical_level_eV": 2.09, "relaxation_energy_eV": 1.16}, "eV in a cell of twice the area": 3.19}}], "U = E(q+1) + E(q−1) − 2E(q), in eV, by q": {"+1": {"HSE06": 1.0, "HISS": 1.24, "TASK": 0.99, "r²SCAN": 0.98}, "0": {"HSE06": 2.8, "HISS": 2.82, "TASK": 2.93, "r²SCAN": 2.56}, "−1": {"HSE06": -0.49, "HISS": -0.36, "TASK": -0.43, "r²SCAN": -0.23}}, "charge_states": [{"charge": "+2", "formation_energy_eV": {"HSE06": -1.9, "HISS": -2.64, "r²SCAN": -1.47}, "in_HSE06": {"net_spin_moment_mu_B": 0, "atoms": [{"atom": "O248", "bonds_angstrom": {"Si131": 1.606, "Si149": 1.624}, "bond_angles_degrees": [144.2], "iao_charge": -0.92}, {"atom": "Si131", "bonds_angstrom": {"O248": 1.606, "C118": 1.802, "C138": 1.827, "C132": 1.837}, "bond_angles_degrees": [98.3, 101.3, 107.2, 113.1, 114.0, 119.9], "iao_charge": 1.29, "iao_charge_in_the_clean_stack": 1.05}, {"atom": "C150", "bonds_angstrom": {"H162": 1.085, "Si149": 1.822, "Si181": 1.896, "Si145": 1.918}, "bond_angles_degrees": [96.3, 99.7, 108.5, 112.5, 113.7, 125.3], "iao_charge": -0.98, "iao_charge_in_the_clean_stack": -1.1}, {"atom": "Si149", "bonds_angstrom": {"O248": 1.624, "O206": 1.717, "C150": 1.822, "C136": 1.874}, "bond_angles_degrees": [82.6, 103.2, 104.7, 108.8, 108.9, 144.2], "iao_charge": 1.41, "iao_charge_in_the_clean_stack": 0.92}, {"atom": "C156", "bonds_angstrom": {"O206": 1.263, "Si155": 1.909, "Si137": 1.98}, "bond_angles_degrees": [109.2, 119.3, 126.6], "iao_charge": -0.06, "iao_charge_in_the_clean_stack": -0.59}, {"atom": "H162", "bonds_angstrom": {"C150": 1.085}, "iao_charge": 0.23, "iao_charge_in_the_clean_stack": -0.08}, {"atom": "Si181", "bonds_angstrom": {"O218": 1.58, "O215": 1.648, "O213": 1.801, "C150": 1.896}, "bond_angles_degrees": [96.4, 103.0, 103.1, 108.4, 116.3, 127.3], "iao_charge": 1.63, "iao_charge_in_the_clean_stack": 1.65}, {"atom": "O206", "bonds_angstrom": {"C156": 1.263, "Si149": 1.717}, "bond_angles_degrees": [119.9], "iao_charge": -0.39, "iao_charge_in_the_clean_stack": -0.65}], "new_bonds_angstrom": {"Si131–O248": 1.61, "Si149–O206": 1.72, "Si149–O248": 1.62, "C150–H162": 1.09, "Si181–O213": 1.8}, "broken_bonds_angstrom": {"Si131–C150": 3.84, "Si149–C156": 2.59, "Si149–H162": 2.6, "Si181–O206": 3.1}, "largest_move_of_a_host_atom_angstrom": {"within 5 Å": 2.31, "beyond": 0.41}, "included_correction_for_periodic_images_eV": 0.44, "near_atoms_angstrom": {"O248": [0.13, 0.07, 0.11], "Si149": [-0.5, -1.29, 0.73], "Si131": [0.81, 0.72, -1.19], "C150": [-1.0, -0.17, 2.08], "C118": [-0.25, 0.08, -2.5], "Si181": [0.66, 0.69, 2.4], "Si145": [-2.22, 0.88, 1.04], "C138": [2.49, 0.06, -0.97], "C136": [-1.14, -2.35, -0.68], "O206": [0.77, -2.24, 1.39], "C132": [0.72, 2.55, -1.0], "O215": [2.14, 0.26, 1.83], "C130": [-2.87, 0.14, -0.66], "Si117": [-0.26, -1.8, -2.36], "Si153": [-0.13, 3.08, 0.5], "Si113": [-2.02, 0.73, -2.31], "O213": [0.76, 2.43, 1.92], "Si137": [2.46, -1.81, -0.94], "C156": [1.67, -2.7, 0.64], "H162": [-1.5, -0.47, 2.99], "O218": [0.72, 0.76, 3.98], "Si155": [1.64, -4.61, 0.72]}}, "change of HSE06's formation energy in a cell of twice the area, eV": -0.05}, {"charge": "+1", "formation_energy_eV": {"HSE06": -1.96, "HISS": -2.55, "r²SCAN": -1.8}, "in_HSE06": {"net_spin_moment_mu_B": 1, "atoms": [{"atom": "O248", "bonds_angstrom": {"Si131": 1.603, "Si149": 1.653}, "bond_angles_degrees": [143.9], "iao_charge": -0.92}, {"atom": "C156", "bonds_angstrom": {"O206": 1.357, "Si155": 1.836, "Si137": 1.901}, "bond_angles_degrees": [110.4, 119.0, 126.4], "iao_charge": -0.37, "iao_charge_in_the_clean_stack": -0.59}, {"atom": "Si131", "bonds_angstrom": {"O248": 1.603, "C118": 1.808, "C138": 1.824, "C132": 1.841}, "bond_angles_degrees": [99.2, 101.5, 107.7, 113.1, 113.3, 119.4], "iao_charge": 1.29, "iao_charge_in_the_clean_stack": 1.05}, {"atom": "C150", "bonds_angstrom": {"H162": 1.085, "Si149": 1.841, "Si181": 1.891, "Si145": 1.897}, "bond_angles_degrees": [97.1, 99.3, 109.0, 112.6, 113.6, 124.5], "iao_charge": -0.98, "iao_charge_in_the_clean_stack": -1.1}, {"atom": "Si149", "bonds_angstrom": {"O206": 1.641, "O248": 1.653, "C150": 1.841, "C136": 1.899}, "bond_angles_degrees": [80.5, 103.4, 105.6, 109.8, 111.1, 139.8], "iao_charge": 1.42, "iao_charge_in_the_clean_stack": 0.92}, {"atom": "H162", "bonds_angstrom": {"C150": 1.085}, "iao_charge": 0.22, "iao_charge_in_the_clean_stack": -0.08}, {"atom": "Si181", "bonds_angstrom": {"O218": 1.591, "O215": 1.644, "O213": 1.811, "C150": 1.891}, "bond_angles_degrees": [95.4, 101.6, 102.6, 107.2, 116.3, 130.4], "iao_charge": 1.63, "iao_charge_in_the_clean_stack": 1.65}, {"atom": "O206", "bonds_angstrom": {"C156": 1.357, "Si149": 1.641}, "bond_angles_degrees": [113.6], "iao_charge": -0.55, "iao_charge_in_the_clean_stack": -0.65}], "new_bonds_angstrom": {"Si131–O248": 1.6, "Si149–O206": 1.64, "Si149–O248": 1.65, "C150–H162": 1.09, "Si181–O213": 1.81}, "broken_bonds_angstrom": {"Si131–C150": 3.82, "Si149–C156": 2.51, "Si149–H162": 2.61, "Si181–O206": 2.95}, "largest_move_of_a_host_atom_angstrom": {"within 5 Å": 2.32, "beyond": 0.41}, "hirshfeld_spins": {"C156": 0.54, "O206": 0.13}, "hyperfine_couplings_MHz": [{"atom": "C156", "isotope": "C-13", "isotropic": 95.9, "principal_values": [29.7, 32.9, 225.1]}, {"atom": "Si149", "isotope": "Si-29", "isotropic": -64.1, "principal_values": [-72.0, -60.3, -60.0]}, {"atom": "O206", "isotope": "O-17", "isotropic": -31.6, "principal_values": [-71.3, -12.8, -10.7]}, {"atom": "Si155", "isotope": "Si-29", "isotropic": 38.0, "principal_values": [29.3, 40.2, 44.6]}], "included_correction_for_periodic_images_eV": 0.11, "near_atoms_angstrom": {"O248": [0.12, 0.06, 0.13], "Si131": [0.8, 0.71, -1.17], "Si149": [-0.44, -1.35, 0.78], "C150": [-1.01, -0.17, 2.07], "C118": [-0.25, 0.07, -2.49], "Si181": [0.65, 0.68, 2.38], "Si145": [-2.21, 0.86, 1.03], "C138": [2.49, 0.04, -0.97], "C136": [-1.12, -2.36, -0.67], "O206": [0.8, -2.14, 1.52], "C132": [0.72, 2.54, -1.0], "O215": [2.16, 0.29, 1.85], "C130": [-2.88, 0.14, -0.67], "Si117": [-0.25, -1.81, -2.35], "Si153": [-0.13, 3.09, 0.49], "Si113": [-2.01, 0.73, -2.31], "Si137": [2.43, -1.84, -0.88], "O213": [0.75, 2.43, 1.91], "C156": [1.69, -2.68, 0.65], "H162": [-1.51, -0.46, 2.99], "O218": [0.71, 0.76, 3.96], "Si155": [1.6, -4.52, 0.71]}}, "change of HSE06's formation energy in a cell of twice the area, eV": 0.14, "higher_forms_without_the_electronic_search": {"r²SCAN": [{"eV_higher": 0.8, "net_spin_moment_mu_B": 1, "new_bonds_angstrom": {"Si131–O248": 1.6, "Si149–O248": 1.67, "C150–H162": 1.09}, "broken_bonds_angstrom": {"Si131–C150": 3.83, "Si149–H162": 2.63}}, {"eV_higher": 0.92, "net_spin_moment_mu_B": 1, "new_bonds_angstrom": {"Si131–O248": 1.77, "Si145–O248": 1.8, "Si149–O248": 2.01, "C150–H162": 1.08}, "broken_bonds_angstrom": {"Si131–C150": 4.04, "Si145–C150": 3.18, "Si149–H162": 2.67}}, {"eV_higher": 1.2, "net_spin_moment_mu_B": 1, "new_bonds_angstrom": {"Si131–O248": 1.82, "Si145–O248": 1.77, "C150–H162": 1.09, "C150–O248": 1.49}, "broken_bonds_angstrom": {"Si131–C150": 2.93, "Si145–C150": 2.62, "Si149–H162": 2.5}}]}}, {"charge": "0", "formation_energy_eV": {"HSE06": -1.02, "HISS": -1.22, "r²SCAN": -1.16}, "in_HSE06": {"net_spin_moment_mu_B": 0, "atoms": [{"atom": "O248", "bonds_angstrom": {"Si131": 1.599, "Si149": 1.691}, "bond_angles_degrees": [137.8], "iao_charge": -0.91}, {"atom": "Si131", "bonds_angstrom": {"O248": 1.599, "C138": 1.829, "C118": 1.836, "C132": 1.84}, "bond_angles_degrees": [95.8, 102.2, 111.9, 112.0, 114.0, 118.9], "iao_charge": 1.29, "iao_charge_in_the_clean_stack": 1.05}, {"atom": "C150", "bonds_angstrom": {"H162": 1.089, "Si149": 1.845, "Si181": 1.932, "Si145": 1.958}, "bond_angles_degrees": [87.0, 99.6, 107.7, 111.9, 124.7, 125.2], "iao_charge": -0.96, "iao_charge_in_the_clean_stack": -1.1}, {"atom": "Si149", "bonds_angstrom": {"O248": 1.691, "C136": 1.818, "C150": 1.845, "C156": 1.896}, "bond_angles_degrees": [78.4, 106.0, 108.4, 111.3, 111.7, 132.3], "iao_charge": 1.21, "iao_charge_in_the_clean_stack": 0.92}, {"atom": "H162", "bonds_angstrom": {"C150": 1.089}, "iao_charge": 0.21, "iao_charge_in_the_clean_stack": -0.08}], "new_bonds_angstrom": {"Si131–O248": 1.6, "Si149–O248": 1.69, "C150–H162": 1.09}, "broken_bonds_angstrom": {"Si131–C150": 3.81, "Si149–H162": 2.62}, "largest_move_of_a_host_atom_angstrom": {"within 5 Å": 1.69, "beyond": 0.33}, "included_correction_for_periodic_images_eV": 0.0, "near_atoms_angstrom": {"O248": [0.0, 0.0, 0.0], "Si131": [0.79, 0.75, -1.17], "Si149": [-0.33, -1.59, 0.47], "C150": [-0.93, -0.64, 1.93], "Si145": [-2.03, 0.7, 1.02], "C118": [-0.24, 0.1, -2.54], "Si181": [0.93, -0.41, 2.42], "C138": [2.49, 0.11, -0.96], "O215": [2.16, 0.46, 1.78], "C136": [-1.2, -2.42, -0.89], "C132": [0.72, 2.58, -0.99], "C156": [1.36, -2.39, 0.8], "C130": [-2.85, 0.12, -0.7], "Si117": [-0.27, -1.79, -2.43], "Si137": [2.38, -1.77, -0.8], "Si113": [-2.0, 0.73, -2.32], "Si153": [-0.08, 3.15, 0.55], "H162": [-1.44, -1.07, 2.79]}}, "change of HSE06's formation energy in a cell of twice the area, eV": 0.03, "higher_forms_without_the_electronic_search": {"r²SCAN": [{"eV_higher": 0.89, "net_spin_moment_mu_B": 0, "new_bonds_angstrom": {"Si131–O248": 1.6, "Si149–O206": 1.62, "Si149–O248": 1.67, "C150–H162": 1.09, "Si181–O213": 1.82}, "broken_bonds_angstrom": {"Si131–C150": 3.81, "Si149–C156": 2.48, "Si149–H162": 2.63, "Si181–O206": 2.88}}, {"eV_higher": 0.94, "net_spin_moment_mu_B": 0, "new_bonds_angstrom": {"C130–O248": 1.42, "Si145–O248": 1.62}, "broken_bonds_angstrom": {"C130–Si145": 2.9}}, {"eV_higher": 1.02, "net_spin_moment_mu_B": 0, "new_bonds_angstrom": {"Si131–O248": 1.66, "Si145–O248": 1.66, "C150–H162": 1.08}, "broken_bonds_angstrom": {"Si131–C150": 3.99, "Si145–C150": 3.21, "Si149–H162": 2.53}}, {"eV_higher": 2.09, "net_spin_moment_mu_B": 0, "new_bonds_angstrom": {"Si131–O248": 1.6, "C132–O248": 1.45, "Si153–O248": 1.82}, "broken_bonds_angstrom": {"Si131–C132": 2.76}}]}}, {"charge": "−1", "formation_energy_eV": {"HSE06": 2.72, "HISS": 2.93, "r²SCAN": 2.04}, "in_HSE06": {"net_spin_moment_mu_B": 1, "atoms": [{"atom": "O248", "bonds_angstrom": {"Si131": 1.579, "Si145": 1.748}, "bond_angles_degrees": [152.4], "iao_charge": -0.94}, {"atom": "Si149", "bonds_angstrom": {"C136": 1.851, "C150": 1.858, "C156": 1.917}, "bond_angles_degrees": [107.7, 110.5, 123.9], "iao_charge": 0.8, "iao_charge_in_the_clean_stack": 0.92}, {"atom": "Si131", "bonds_angstrom": {"O248": 1.579, "C132": 1.84, "C118": 1.845, "C138": 1.855}, "bond_angles_degrees": [96.8, 103.5, 111.1, 112.4, 115.6, 116.5], "iao_charge": 1.29, "iao_charge_in_the_clean_stack": 1.05}, {"atom": "C150", "bonds_angstrom": {"H162": 1.094, "Si149": 1.858, "Si181": 1.888, "Si145": 1.955}, "bond_angles_degrees": [93.7, 105.3, 107.0, 112.0, 116.0, 120.2], "iao_charge": -0.99, "iao_charge_in_the_clean_stack": -1.1}, {"atom": "H162", "bonds_angstrom": {"C150": 1.094}, "iao_charge": 0.2, "iao_charge_in_the_clean_stack": -0.08}], "new_bonds_angstrom": {"Si131–O248": 1.58, "Si145–O248": 1.75, "C150–H162": 1.09}, "broken_bonds_angstrom": {"Si131–C150": 3.7, "Si149–H162": 2.42}, "largest_move_of_a_host_atom_angstrom": {"within 5 Å": 1.65, "beyond": 0.29}, "hirshfeld_spins": {"Si149": 0.5}, "hyperfine_couplings_MHz": [{"atom": "Si149", "isotope": "Si-29", "isotropic": -523.1, "principal_values": [-660.2, -455.8, -453.3]}, {"atom": "O241", "isotope": "O-17", "isotropic": -43.0, "principal_values": [-49.1, -40.3, -39.5]}, {"atom": "C136", "isotope": "C-13", "isotropic": 27.7, "principal_values": [24.1, 24.2, 34.6]}, {"atom": "C150", "isotope": "C-13", "isotropic": 20.0, "principal_values": [13.7, 14.9, 31.5]}], "localised_orbitals": [{"eV": 2.23, "spin": "up", "filling": 1.0, "share_on_the_near_atoms": 0.62, "largest_shares": {"Si149": 0.43, "C150": 0.08}}], "included_correction_for_periodic_images_eV": 0.11, "near_atoms_angstrom": {"O248": [-0.26, 0.66, 0.15], "Si131": [0.71, 0.83, -1.08], "Si145": [-1.85, 0.67, 0.89], "C150": [-0.88, -0.72, 1.87], "Si149": [-0.52, -2.2, 0.81], "C118": [-0.24, 0.09, -2.48], "Si181": [0.92, -0.46, 2.35], "C138": [2.4, 0.11, -0.91], "O215": [2.18, 0.42, 1.79], "C136": [-1.2, -2.44, -0.89], "C156": [1.38, -2.46, 0.82], "C130": [-2.86, 0.11, -0.75], "C132": [0.77, 2.67, -1.05], "Si117": [-0.27, -1.78, -2.38], "Si137": [2.34, -1.78, -0.76], "Si113": [-2.01, 0.72, -2.32], "Si153": [-0.08, 3.12, 0.52], "H162": [-1.37, -1.09, 2.78]}}, "change of HSE06's formation energy in a cell of twice the area, eV": 0.01, "higher_forms_without_the_electronic_search": {"r²SCAN": [{"eV_higher": 0.27, "net_spin_moment_mu_B": 1, "new_bonds_angstrom": {"Si131–O248": 1.63, "Si145–O248": 1.79, "C150–H162": 1.1, "Si153–O248": 1.97}, "broken_bonds_angstrom": {"Si131–C150": 3.51, "Si149–H162": 2.45}}, {"eV_higher": 0.63, "net_spin_moment_mu_B": 1, "new_bonds_angstrom": {"Si131–O248": 1.61, "Si145–O248": 1.81, "Si153–O248": 2.06}, "broken_bonds_angstrom": {"Si131–C150": 3.39}}, {"eV_higher": 1.11, "net_spin_moment_mu_B": 1, "new_bonds_angstrom": {"Si113–O248": 1.8, "Si131–O248": 1.9, "Si145–O248": 1.63}, "broken_bonds_angstrom": {"C130–Si145": 2.95}}]}}, {"charge": "−2", "formation_energy_eV": {"HSE06": 5.97, "HISS": 6.71, "r²SCAN": 5.0}, "in_HSE06": {"net_spin_moment_mu_B": 0, "atoms": [{"atom": "O248", "bonds_angstrom": {"Si131": 1.674, "Si145": 1.759, "Si153": 1.836}, "bond_angles_degrees": [106.9, 110.6, 134.9], "iao_charge": -0.88}, {"atom": "Si131", "bonds_angstrom": {"O248": 1.674, "C118": 1.872, "C138": 1.88, "C132": 2.036, "Si149": 2.565}, "iao_charge": 1.06, "iao_charge_in_the_clean_stack": 1.05}, {"atom": "C150", "bonds_angstrom": {"H162": 1.096, "Si149": 1.85, "Si181": 1.882, "Si145": 1.963}, "bond_angles_degrees": [88.5, 104.8, 105.0, 113.7, 118.0, 123.3], "iao_charge": -1.01, "iao_charge_in_the_clean_stack": -1.1}, {"atom": "Si149", "bonds_angstrom": {"C136": 1.833, "C150": 1.85, "C156": 1.917, "Si131": 2.565}, "bond_angles_degrees": [94.5, 107.0, 107.5, 109.0, 116.2, 120.0], "iao_charge": 0.59, "iao_charge_in_the_clean_stack": 0.92}, {"atom": "H162", "bonds_angstrom": {"C150": 1.096}, "iao_charge": 0.19, "iao_charge_in_the_clean_stack": -0.08}], "new_bonds_angstrom": {"Si131–Si149": 2.57, "Si131–O248": 1.67, "Si145–O248": 1.76, "C150–H162": 1.1, "Si153–O248": 1.84}, "broken_bonds_angstrom": {"Si131–C150": 3.28, "Si149–H162": 2.5}, "largest_move_of_a_host_atom_angstrom": {"within 5 Å": 1.34, "beyond": 0.33}, "localised_orbitals": [{"eV": 2.36, "spin": "both", "filling": 1.0, "share_on_the_near_atoms": 0.63, "largest_shares": {"Si149": 0.25, "Si131": 0.12, "C156": 0.05, "C118": 0.05}}], "included_correction_for_periodic_images_eV": 0.38, "near_atoms_angstrom": {"O248": [-0.31, 1.16, 0.32], "Si131": [0.65, 0.58, -0.93], "Si149": [-0.12, -1.59, 0.2], "C150": [-0.83, -0.73, 1.68], "Si145": [-1.9, 0.74, 0.94], "C118": [-0.27, 0.09, -2.48], "Si181": [0.92, -0.51, 2.33], "C138": [2.47, 0.1, -0.9], "O215": [2.18, 0.39, 1.81], "C132": [0.8, 2.61, -1.08], "C136": [-1.21, -2.5, -0.95], "C130": [-2.85, 0.12, -0.73], "Si117": [-0.28, -1.79, -2.4], "C156": [1.45, -2.51, 0.8], "Si153": [-0.13, 2.97, 0.5], "Si137": [2.38, -1.78, -0.76], "H162": [-1.32, -1.41, 2.39], "Si113": [-2.01, 0.73, -2.32]}}, "change of HSE06's formation energy in a cell of twice the area, eV": -0.05, "higher_forms_without_the_electronic_search": {"HSE06": [{"eV_higher": 0.15, "net_spin_moment_mu_B": 0, "new_bonds_angstrom": {"Si113–O248": 1.74, "Si131–O248": 1.71, "Si145–O248": 1.7}}], "r²SCAN": [{"eV_higher": 0.14, "net_spin_moment_mu_B": 0, "new_bonds_angstrom": {"Si113–O248": 1.74, "Si131–O248": 1.71, "Si145–O248": 1.71}}, {"eV_higher": 0.33, "net_spin_moment_mu_B": 0, "new_bonds_angstrom": {"Si131–O248": 1.58, "Si145–O248": 1.75, "C150–H162": 1.1}, "broken_bonds_angstrom": {"Si131–C150": 3.71, "Si149–H162": 2.41}}, {"eV_higher": 0.74, "net_spin_moment_mu_B": 0, "new_bonds_angstrom": {"Si131–O248": 1.62, "Si145–O248": 1.8, "Si153–O248": 1.85}, "broken_bonds_angstrom": {"Si131–C150": 3.4}}]}}], "to_add_to_HSE06's_formation_energies_eV": {"with O from amorphous SiO₂ that is in equilibrium with the element Si": 4.29}, "agreement_of_the_functionals": {"formation_energies_of_one_sign": "5 of 5"}, "run_times": ["r²SCAN relaxation in our DFT code, 22 runs (247 to 248 atoms): 31 to 378 s each on 16 vCPUs (AMD EPYC, AMD EPYC 9755, Intel Xeon).", "search of the defect's forms with the learned potential PET-MAD, 2 runs (248 atoms): 425 to 497 s each on 16 vCPUs (Intel Xeon).", "r²SCAN single point with a search for lower states in our DFT code, 8 runs (247 to 248 atoms): 78 to 856 s each on 16 vCPUs (AMD EPYC, Intel Xeon).", "r²SCAN rough single points on the proposed forms in our DFT code, 5 runs (248 atoms): 17 to 172 s each on 16 vCPUs (AMD EPYC, Intel Xeon).", "relaxations with a learned potential, and not DFT, 7 runs (248 atoms): 7 to 16 s each on one shared H100.", "r²SCAN relaxation in our DFT code, 10 runs (247 to 248 atoms): 10 to 24 s each on one H100.", "HSE06 relaxation in our DFT code, 7 runs (247 to 248 atoms): 183 to 851 s each on 16 vCPUs (AMD EPYC, Intel Xeon).", "HSE06 single point with a search for lower states in our DFT code (247 atoms): 29 s on one H200.", "HSE06 single point with a search for lower states in our DFT code, 5 runs (248 atoms): 936 to 1,503 s each on 16 vCPUs (AMD EPYC, Intel Xeon, Intel Xeon 6975P-C).", "HISS single point with a search for lower states in our DFT code, 5 runs (248 atoms): 42 to 53 s each on one H100.", "HISS single point with a search for lower states in our DFT code (247 atoms): 47 s on one H200.", "TASK single point with a search for lower states in our DFT code, 5 runs (248 atoms): 10 to 13 s each on one H100.", "TASK single point with a search for lower states in our DFT code (247 atoms): 69 s on 16 vCPUs (AMD EPYC).", "HSE06 single point with a search for lower states in our DFT code, 2 runs (248 atoms): 26 to 28 s each on one H100.", "HSE06 relaxation in our DFT code (494 atoms): 749 s on 32 vCPUs (AMD EPYC).", "HSE06 relaxation in our DFT code, 5 runs (495 atoms): 29 to 56 s each on one H100."]}